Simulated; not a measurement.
{"formula": "YAgMgF6", "space_group": "P4_2nm", "property": "infrared spectrum", "method": {"name": "r²SCAN, from the harmonic vibrations at Γ and the Born charges", "program": "dft", "known_error": "In our tests of r²SCAN on 200 measured infrared and Raman lines of 41 crystals, half of the frequencies were within 1.6% and nine in ten within 7%, soft ones worst, but no intensity was compared with a measurement."}, "notes": ["By symmetry, the optical modes are 3B1 + 9B2, seen in Raman spectra alone; 8A1 + 14E, seen in both Raman and infrared spectra; and 3A2, seen in neither.", "Only a few kinds of bond are examined in naming a mode's motion, so it may also stretch others.", "The lines are at their harmonic, transverse frequencies. Stability away from Γ wasn't calculated. Intensities are areas, averaged over directions and for a mole of the formula as it's written. A relative one has the largest as 100, and is null where symmetry forbids the line. Brackets give the direction of the field that is absorbed. Only the main shares of the kinetic energy are given.", "The remaining notes are on the crystal's structure and ground state.", "r²SCAN puts Cu's and Ag's filled d levels too high, so such a compound's gap is typically 1 to 2 eV too narrow, and can close."], "caution": "Some of these results are doubtful; see the notes after them.", "structure": {"cell": {"a": 5.111, "c": 10.054}, "sites": [["Ag", "2a", 0, 0, 0], ["Y", "2a", 0, 0, 0.3283], ["Mg", "2a", 0, 0, 0.6669], ["F", "4c", 0.1736, 0.1736, 0.5092], ["F", "4c", 0.2011, 0.2011, 0.8031], ["F", "4c", 0.2267, 0.2267, 0.1856]], "relaxed_in": "r²SCAN", "starting_structure": "a calculated one from the Alexandria database"}, "values": {"infrared_active_lines": 22, "strongest_line_cm-1": 415, "its_intensity_km_per_mol": 508, "total_intensity_km_per_mol": 2437, "highest_polar_longitudinal_frequency_cm-1": 545, "lines": [{"frequency_cm-1": 28, "symmetry": "B1", "relative_intensity": null, "raman_active": true, "kinetic_energy": "F 100%"}, {"frequency_cm-1": 33, "symmetry": "E (⊥ c)", "relative_intensity": 0, "raman_active": true, "kinetic_energy": "Ag 72%, Y 15%"}, {"frequency_cm-1": 61, "symmetry": "A2", "relative_intensity": null, "raman_active": false, "kinetic_energy": "F 100%"}, {"frequency_cm-1": 63, "symmetry": "E (⊥ c)", "relative_intensity": 0, "raman_active": true, "kinetic_energy": "F 49%, Y 32%"}, {"frequency_cm-1": 75, "symmetry": "B2", "relative_intensity": null, "raman_active": true, "kinetic_energy": "Ag 76%"}, {"frequency_cm-1": 95, "symmetry": "E (⊥ c)", "relative_intensity": 13, "raman_active": true, "kinetic_energy": "Ag 57%, F 32%"}, {"frequency_cm-1": 113, "symmetry": "A2", "relative_intensity": null, "raman_active": false, "kinetic_energy": "F 100%"}, {"frequency_cm-1": 123, "symmetry": "E (⊥ c)", "relative_intensity": 7, "raman_active": true, "kinetic_energy": "F 68%, Y 17%"}, {"frequency_cm-1": 125, "symmetry": "A1 (∥ c)", "relative_intensity": 2, "raman_active": true, "kinetic_energy": "Ag 65%, Y 19%"}, {"frequency_cm-1": 138, "symmetry": "B1", "relative_intensity": null, "raman_active": true, "kinetic_energy": "F 100%"}, {"frequency_cm-1": 148, "symmetry": "B2", "relative_intensity": null, "raman_active": true, "kinetic_energy": "Y 59%, F 26%"}, {"frequency_cm-1": 155, "symmetry": "E (⊥ c)", "relative_intensity": 1, "raman_active": true, "kinetic_energy": "F 77%, Y 18%"}, {"frequency_cm-1": 175, "symmetry": "E (⊥ c)", "relative_intensity": 31, "raman_active": true, "kinetic_energy": "F 69%, Y 28%"}, {"frequency_cm-1": 214, "symmetry": "E (⊥ c)", "relative_intensity": 9, "raman_active": true, "kinetic_energy": "F 93%"}, {"frequency_cm-1": 217, "symmetry": "B2", "relative_intensity": null, "raman_active": true, "kinetic_energy": "F 71%, Mg 25%"}, {"frequency_cm-1": 235, "symmetry": "E (⊥ c)", "relative_intensity": 3, "raman_active": true, "kinetic_energy": "F 88%"}, {"frequency_cm-1": 237, "symmetry": "A1 (∥ c)", "relative_intensity": 47, "raman_active": true, "kinetic_energy": "F 68%, Y 28%"}, {"frequency_cm-1": 242, "symmetry": "B1", "relative_intensity": null, "raman_active": true, "kinetic_energy": "F 100%"}, {"frequency_cm-1": 248, "symmetry": "A2", "relative_intensity": null, "raman_active": false, "kinetic_energy": "F 100%"}, {"frequency_cm-1": 256, "symmetry": "E (⊥ c)", "relative_intensity": 6, "raman_active": true, "kinetic_energy": "F 73%"}, {"frequency_cm-1": 264, "symmetry": "A1 (∥ c)", "relative_intensity": 12, "raman_active": true, "kinetic_energy": "F 97%"}, {"frequency_cm-1": 268, "symmetry": "B2", "relative_intensity": null, "raman_active": true, "kinetic_energy": "F 85%"}, {"frequency_cm-1": 327, "symmetry": "E (⊥ c)", "relative_intensity": 20, "raman_active": true, "kinetic_energy": "F 76%, Mg 17%"}, {"frequency_cm-1": 335, "symmetry": "A1 (∥ c)", "relative_intensity": 5, "raman_active": true, "kinetic_energy": "F 68%, Y 18%"}, {"frequency_cm-1": 335, "symmetry": "E (⊥ c)", "relative_intensity": 22, "raman_active": true, "kinetic_energy": "Mg 59%, F 32%"}, {"frequency_cm-1": 337, "symmetry": "B2", "relative_intensity": null, "raman_active": true, "kinetic_energy": "F 87%"}, {"frequency_cm-1": 363, "symmetry": "E (⊥ c)", "relative_intensity": 11, "raman_active": true, "kinetic_energy": "F 46%, Mg 35%, Y 18%"}, {"frequency_cm-1": 366, "symmetry": "A1 (∥ c)", "relative_intensity": 73, "raman_active": true, "kinetic_energy": "Mg 51%, F 48%", "motion": "stretches Mg–F"}, {"frequency_cm-1": 403, "symmetry": "B2", "relative_intensity": null, "raman_active": true, "kinetic_energy": "F 99%"}, {"frequency_cm-1": 405, "symmetry": "A1 (∥ c)", "relative_intensity": 21, "raman_active": true, "kinetic_energy": "F 88%"}, {"frequency_cm-1": 415, "symmetry": "E (⊥ c)", "relative_intensity": 100, "raman_active": true, "kinetic_energy": "F 75%, Mg 17%", "motion": "stretches Mg–F"}, {"frequency_cm-1": 429, "symmetry": "A1 (∥ c)", "relative_intensity": 0, "raman_active": true, "kinetic_energy": "F 87%", "motion": "stretches Mg–F"}, {"frequency_cm-1": 443, "symmetry": "B2", "relative_intensity": null, "raman_active": true, "kinetic_energy": "F 65%, Mg 26%", "motion": "stretches Mg–F"}, {"frequency_cm-1": 448, "symmetry": "E (⊥ c)", "relative_intensity": 88, "raman_active": true, "kinetic_energy": "F 74%, Mg 22%", "motion": "stretches Mg–F"}, {"frequency_cm-1": 462, "symmetry": "B2", "relative_intensity": null, "raman_active": true, "kinetic_energy": "F 80%"}, {"frequency_cm-1": 504, "symmetry": "A1 (∥ c)", "relative_intensity": 7, "raman_active": true, "kinetic_energy": "F 97%", "motion": "stretches Mg–F"}, {"frequency_cm-1": 538, "symmetry": "B2", "relative_intensity": null, "raman_active": true, "kinetic_energy": "F 75%, Mg 19%", "motion": "stretches Mg–F"}]}, "ground_state": {"method": "r²SCAN", "program": "dft", "energy_above_hull_meV_per_atom": 92, "magnetic_order": "none"}, "notes_on_the_results": {"notes": ["The second strongest line, at 448 cm⁻¹, is 88% as strong as the strongest, so a small error could make them change places.", "The Born charges, as means over directions and each element's atoms, are 1.29 for Ag, 3.60 for Y, 2.15 for Mg and −1.17 for F. A line's dipole needn't follow from the mean Born charges, since their principal values run from −1.77 to −0.71 for F.", "The lowest vibration at Γ, at 28 cm⁻¹, is too near zero to tell whether the crystal would distort."]}, "run_times": {"this_property": ["r²SCAN DFPT Γ-point phonons, permittivity and Born charges with their ground state (18 atoms, 75 k-points, further k-points of its own for the field's response): 54 s on 16 vCPUs (AMD EPYC)."]}}